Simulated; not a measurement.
{"material": "amorphous Al₂O₃ on 4H-SiC", "family": "amorphous insulators on GaN and silicon carbide", "design": {"channel": "4H-SiC", "host": "Al", "guest": null, "share": 0.5, "nitrogen": 0}, "what": "one periodic stack of amorphous Al₂O₃ and 4H-SiC(0001), with two interfaces", "formula": "Al46C120H24O81Si120", "method": "Quenched from the melt with the learned potential PET-MAD, and partly relaxed in r²SCAN with the channel's inner planes held. The barriers use this stack's line-up, HSE06 edges for the channel, and dielectric-dependent PBE0 edges for the vibrating glass. The channel is two mirrored halves, whose backs are capped with hydrogen and face each other across a gap.", "check_against_measurements": {"summary": "Barriers for holes were compared with 18 photoemission values from three groups, mostly of simple oxides on GaN. A change of insulator within one group's values was 0.63 eV off, against 1.03 eV for predicting no change, but among the metal oxides alone it was hardly better than predicting no change. Barriers for electrons failed the same check (1.6 eV off, no better than no change), and oxynitrides, the interface's own dipole and the other properties are unchecked.", "properties": {"barrier for holes": {"bar": "missed, with an error in a change of 0.63 eV, where 0.5 was allowed and predicting no change gives 1.03", "least_change_taken_as_resolved": "0.65 eV"}}, "failed": {"barrier for electrons": "an error in a change of 1.63 eV, against a bar of 0.50 and 1.60 for predicting no change"}}, "caveats": ["The hybrid's gaps of these glasses can miss those of real films by about 2 eV either way. Silica's is 9.9 eV against a measured 8.9 (Afanas'ev and Stesmans, 2000), and MgO's barriers on GaN are 2.3 eV for holes and 0.1 for electrons, against a measured 1.2 and 2.8 (Supardan and colleagues, 2019)."], "caution": "Some of these results are doubtful; see the notes after them.", "against_photoemission": "In this design's mean, the insulator's conduction edge over the channel's valence edge is 1.18 eV below one group's measured value, and the barrier for holes is 1.21 eV above one group's measured value.", "quench_ps": 13.8, "barriers_ev": {"electrons": null, "holes": null}, "r2scan_gap_at_one_k_point_ev": 3.045, "largest_force_left_ev_angstrom": 0.07, "structure_from_learned_potential": {"lattice_angstrom": [[9.228, 5.328, 0.0], [-9.228, 5.328, 0.0], [0.0, 0.0, 44.603]], "sites_fractional": [["Si", 0.0001, 0.5083, 0.6139], ["Si", 0.1722, 0.8405, 0.6145], ["Si", 0.0066, 0.0118, 0.6148], ["Si", 0.1787, 0.3466, 0.6165], ["Si", 0.3309, 0.6722, 0.6127], ["Si", 0.3341, 0.1703, 0.6153], ["Si", 0.5059, 0.5137, 0.614], ["Si", 0.6782, 0.8441, 0.614], ["Si", 0.5083, 0.007, 0.6164], ["Si", 0.6743, 0.3417, 0.6151], ["Si", 0.8349, 0.6735, 0.6146], ["Si", 0.8413, 0.1764, 0.6144], ["C", 0.1667, 0.6723, 0.599], ["C", 0.3408, 0.0061, 0.6011], ["C", 0.1714, 0.1763, 0.6006], ["C", 0.3383, 0.5089, 0.5996], ["C", 0.5048, 0.8389, 0.6018], ["C", 0.5044, 0.3409, 0.6025], ["C", 0.6723, 0.6757, 0.5996], ["C", 0.8402, 0.0102, 0.5998], ["C", 0.6717, 0.1736, 0.601], ["C", 0.8349, 0.5073, 0.5998], ["C", 0.0036, 0.8414, 0.6016], ["C", 0.0076, 0.3429, 0.6017], ["Si", 0.1663, 0.6673, 0.5574], ["Si", 0.3349, 0.001, 0.5585], ["Si", 0.1672, 0.1685, 0.5583], ["Si", 0.3337, 0.5009, 0.5577], ["Si", 0.5008, 0.8344, 0.5584], ["Si", 0.5006, 0.3345, 0.5588], ["Si", 0.6675, 0.6681, 0.5577], ["Si", 0.8347, 0.0018, 0.5578], ["Si", 0.667, 0.1677, 0.5583], ["Si", 0.8333, 0.5011, 0.5578], ["Si", 0.0005, 0.8347, 0.5585], ["Si", 0.0017, 0.3349, 0.5586], ["C", 0.1667, 0.5, 0.544], ["C", 0.3333, 0.8333, 0.544], ["C", 0.1667, 1.0, 0.544], ["C", 0.3333, 0.3333, 0.544], ["C", 0.5, 0.6667, 0.544], ["C", 0.5, 0.1667, 0.544], ["C", 0.6667, 0.5, 0.544], ["C", 0.8333, 0.8333, 0.544], ["C", 0.6667, 1.0, 0.544], ["C", 0.8333, 0.3333, 0.544], ["C", 0.0, 0.6667, 0.544], ["C", 0.0, 0.1667, 0.544], ["Si", 0.1667, 0.5, 0.5015], ["Si", 0.3333, 0.8333, 0.5015], ["Si", 0.1667, 1.0, 0.5015], ["Si", 0.3333, 0.3333, 0.5015], ["Si", 0.5, 0.6667, 0.5015], ["Si", 0.5, 0.1667, 0.5015], ["Si", 0.6667, 0.5, 0.5015], ["Si", 0.8333, 0.8333, 0.5015], ["Si", 0.6667, 1.0, 0.5015], ["Si", 0.8333, 0.3333, 0.5015], ["Si", 0.0, 0.6667, 0.5015], ["Si", 0.0, 0.1667, 0.5015], ["C", 0.1667, 0.6667, 0.4874], ["C", 0.3333, 0.0, 0.4874], ["C", 0.1667, 0.1667, 0.4874], ["C", 0.3333, 0.5, 0.4874], ["C", 0.5, 0.8333, 0.4874], ["C", 0.5, 0.3333, 0.4874], ["C", 0.6667, 0.6667, 0.4874], ["C", 0.8333, 0.0, 0.4874], ["C", 0.6667, 0.1667, 0.4874], ["C", 0.8333, 0.5, 0.4874], ["C", 0.0, 0.8333, 0.4874], ["C", 0.0, 0.3333, 0.4874], ["Si", 0.1667, 0.6667, 0.445], ["Si", 0.3333, 0.0, 0.445], ["Si", 0.1667, 0.1667, 0.445], ["Si", 0.3333, 0.5, 0.445], ["Si", 0.5, 0.8333, 0.445], ["Si", 0.5, 0.3333, 0.445], ["Si", 0.6667, 0.6667, 0.445], ["Si", 0.8333, 0.0, 0.445], ["Si", 0.6667, 0.1667, 0.445], ["Si", 0.8333, 0.5, 0.445], ["Si", 0.0, 0.8333, 0.445], ["Si", 0.0, 0.3333, 0.445], ["C", 1.0, 0.5, 0.4311], ["C", 0.1667, 0.8333, 0.4311], ["C", 0.0, 0.0, 0.4311], ["C", 0.1667, 0.3333, 0.4311], ["C", 0.3333, 0.6667, 0.4311], ["C", 0.3333, 0.1667, 0.4311], ["C", 0.5, 0.5, 0.4311], ["C", 0.6667, 0.8333, 0.4311], ["C", 0.5, 1.0, 0.4311], ["C", 0.6667, 0.3333, 0.4311], ["C", 0.8333, 0.6667, 0.4311], ["C", 0.8333, 0.1667, 0.4311], ["Si", 1.0, 0.5, 0.3886], ["Si", 0.1667, 0.8333, 0.3886], ["Si", 0.0, 0.0, 0.3886], ["Si", 0.1667, 0.3333, 0.3886], ["Si", 0.3333, 0.6667, 0.3886], ["Si", 0.3333, 0.1667, 0.3886], ["Si", 0.5, 0.5, 0.3886], ["Si", 0.6667, 0.8333, 0.3886], ["Si", 0.5, 1.0, 0.3886], ["Si", 0.6667, 0.3333, 0.3886], ["Si", 0.8333, 0.6667, 0.3886], ["Si", 0.8333, 0.1667, 0.3886], ["C", 0.1667, 0.6667, 0.3745], ["C", 0.3333, 0.0, 0.3745], ["C", 0.1667, 0.1667, 0.3745], ["C", 0.3333, 0.5, 0.3745], ["C", 0.5, 0.8333, 0.3745], ["C", 0.5, 0.3333, 0.3745], ["C", 0.6667, 0.6667, 0.3745], ["C", 0.8333, 0.0, 0.3745], ["C", 0.6667, 0.1667, 0.3745], ["C", 0.8333, 0.5, 0.3745], ["C", 0.0, 0.8333, 0.3745], ["C", 0.0, 0.3333, 0.3745], ["H", 0.1667, 0.6667, 0.3505], ["H", 0.3333, 0.0, 0.3505], ["H", 0.1667, 0.1667, 0.3505], ["H", 0.3333, 0.5, 0.3505], ["H", 0.5, 0.8333, 0.3505], ["H", 0.5, 0.3333, 0.3505], ["H", 0.6667, 0.6667, 0.3505], ["H", 0.8333, 0.0, 0.3505], ["H", 0.6667, 0.1667, 0.3505], ["H", 0.8333, 0.5, 0.3505], ["H", 0.0, 0.8333, 0.3505], ["H", 0.0, 0.3333, 0.3505], ["Si", 0.9993, 0.5031, 0.9993], ["Si", 0.1648, 0.8332, 0.0015], ["Si", 0.9996, 0.0025, 0.0017], ["Si", 0.166, 0.3375, 0.0], ["Si", 0.3334, 0.674, 0.9996], ["Si", 0.331, 0.1669, 0.0007], ["Si", 0.4962, 0.4979, 0.9997], ["Si", 0.6612, 0.829, 0.9993], ["Si", 0.5028, 0.0025, 0.9986], ["Si", 0.6628, 0.3328, 0.9982], ["Si", 0.824, 0.6674, 0.9974], ["Si", 0.8324, 0.1671, 0.0008], ["C", 0.166, 0.6685, 0.0146], ["C", 0.3344, 0.0004, 0.0137], ["C", 0.1658, 0.1695, 0.0149], ["C", 0.332, 0.5045, 0.0131], ["C", 0.5003, 0.8369, 0.0138], ["C", 0.4978, 0.3325, 0.014], ["C", 0.6613, 0.6653, 0.0143], ["C", 0.8302, 0.9973, 0.0138], ["C", 0.6657, 0.1683, 0.0134], ["C", 0.8297, 0.5015, 0.0121], ["C", 0.9969, 0.8334, 0.0133], ["C", 0.9986, 0.3357, 0.0142], ["Si", 0.1667, 0.6668, 0.0567], ["Si", 0.3342, 0.0001, 0.0564], ["Si", 0.1666, 0.1674, 0.0569], ["Si", 0.3331, 0.5011, 0.056], ["Si", 0.5001, 0.8341, 0.0563], ["Si", 0.5, 0.3334, 0.0563], ["Si", 0.6658, 0.6663, 0.0562], ["Si", 0.8326, 0.9991, 0.0565], ["Si", 0.6663, 0.1672, 0.0561], ["Si", 0.8323, 0.5002, 0.0554], ["Si", 0.9989, 0.8328, 0.0563], ["Si", 0.9998, 0.3341, 0.0564], ["C", 0.1667, 0.5, 0.0704], ["C", 0.3333, 0.8333, 0.0704], ["C", 0.1667, 1.0, 0.0704], ["C", 0.3333, 0.3333, 0.0704], ["C", 0.5, 0.6667, 0.0704], ["C", 0.5, 0.1667, 0.0704], ["C", 0.6667, 0.5, 0.0704], ["C", 0.8333, 0.8333, 0.0704], ["C", 0.6667, 1.0, 0.0704], ["C", 0.8333, 0.3333, 0.0704], ["C", 0.0, 0.6667, 0.0704], ["C", 0.0, 0.1667, 0.0704], ["Si", 0.1667, 0.5, 0.1129], ["Si", 0.3333, 0.8333, 0.1129], ["Si", 0.1667, 1.0, 0.1129], ["Si", 0.3333, 0.3333, 0.1129], ["Si", 0.5, 0.6667, 0.1129], ["Si", 0.5, 0.1667, 0.1129], ["Si", 0.6667, 0.5, 0.1129], ["Si", 0.8333, 0.8333, 0.1129], ["Si", 0.6667, 1.0, 0.1129], ["Si", 0.8333, 0.3333, 0.1129], ["Si", 0.0, 0.6667, 0.1129], ["Si", 0.0, 0.1667, 0.1129], ["C", 0.1667, 0.6667, 0.127], ["C", 0.3333, 0.0, 0.127], ["C", 0.1667, 0.1667, 0.127], ["C", 0.3333, 0.5, 0.127], ["C", 0.5, 0.8333, 0.127], ["C", 0.5, 0.3333, 0.127], ["C", 0.6667, 0.6667, 0.127], ["C", 0.8333, 0.0, 0.127], ["C", 0.6667, 0.1667, 0.127], ["C", 0.8333, 0.5, 0.127], ["C", 0.0, 0.8333, 0.127], ["C", 0.0, 0.3333, 0.127], ["Si", 0.1667, 0.6667, 0.1694], ["Si", 0.3333, 0.0, 0.1694], ["Si", 0.1667, 0.1667, 0.1694], ["Si", 0.3333, 0.5, 0.1694], ["Si", 0.5, 0.8333, 0.1694], ["Si", 0.5, 0.3333, 0.1694], ["Si", 0.6667, 0.6667, 0.1694], ["Si", 0.8333, 0.0, 0.1694], ["Si", 0.6667, 0.1667, 0.1694], ["Si", 0.8333, 0.5, 0.1694], ["Si", 0.0, 0.8333, 0.1694], ["Si", 0.0, 0.3333, 0.1694], ["C", 1.0, 0.5, 0.1833], ["C", 0.1667, 0.8333, 0.1833], ["C", 0.0, 0.0, 0.1833], ["C", 0.1667, 0.3333, 0.1833], ["C", 0.3333, 0.6667, 0.1833], ["C", 0.3333, 0.1667, 0.1833], ["C", 0.5, 0.5, 0.1833], ["C", 0.6667, 0.8333, 0.1833], ["C", 0.5, 1.0, 0.1833], ["C", 0.6667, 0.3333, 0.1833], ["C", 0.8333, 0.6667, 0.1833], ["C", 0.8333, 0.1667, 0.1833], ["Si", 1.0, 0.5, 0.2258], ["Si", 0.1667, 0.8333, 0.2258], ["Si", 0.0, 0.0, 0.2258], ["Si", 0.1667, 0.3333, 0.2258], ["Si", 0.3333, 0.6667, 0.2258], ["Si", 0.3333, 0.1667, 0.2258], ["Si", 0.5, 0.5, 0.2258], ["Si", 0.6667, 0.8333, 0.2258], ["Si", 0.5, 1.0, 0.2258], ["Si", 0.6667, 0.3333, 0.2258], ["Si", 0.8333, 0.6667, 0.2258], ["Si", 0.8333, 0.1667, 0.2258], ["C", 0.1667, 0.6667, 0.2399], ["C", 0.3333, 0.0, 0.2399], ["C", 0.1667, 0.1667, 0.2399], ["C", 0.3333, 0.5, 0.2399], ["C", 0.5, 0.8333, 0.2399], ["C", 0.5, 0.3333, 0.2399], ["C", 0.6667, 0.6667, 0.2399], ["C", 0.8333, 0.0, 0.2399], ["C", 0.6667, 0.1667, 0.2399], ["C", 0.8333, 0.5, 0.2399], ["C", 0.0, 0.8333, 0.2399], ["C", 0.0, 0.3333, 0.2399], ["H", 0.1667, 0.6667, 0.2639], ["H", 0.3333, 0.0, 0.2639], ["H", 0.1667, 0.1667, 0.2639], ["H", 0.3333, 0.5, 0.2639], ["H", 0.5, 0.8333, 0.2639], ["H", 0.5, 0.3333, 0.2639], ["H", 0.6667, 0.6667, 0.2639], ["H", 0.8333, 0.0, 0.2639], ["H", 0.6667, 0.1667, 0.2639], ["H", 0.8333, 0.5, 0.2639], ["H", 0.0, 0.8333, 0.2639], ["H", 0.0, 0.3333, 0.2639], ["O", 0.3163, 0.3342, 0.9105], ["Al", 0.2445, 0.713, 0.8911], ["Al", 0.8132, 0.5213, 0.6767], ["Al", 0.5659, 0.5211, 0.808], ["Al", 0.6018, 0.5406, 0.8708], ["O", 0.1728, 0.0097, 0.9093], ["O", 0.8229, 0.1443, 0.8106], ["O", 0.9706, 0.8574, 0.7485], ["O", 0.1119, 0.4211, 0.7381], ["O", 0.991, 0.5254, 0.6506], ["O", 0.3189, 0.9372, 0.837], ["O", 0.0075, 0.8018, 0.8575], ["O", 0.9285, 0.4483, 0.8186], ["Al", 0.494, 0.3922, 0.9324], ["Al", 0.9214, 0.0796, 0.8317], ["O", 0.4698, 0.3222, 0.8026], ["Al", 0.1062, 0.8825, 0.7752], ["O", 0.6108, 0.5478, 0.9103], ["Al", 0.4869, 0.9638, 0.8259], ["Al", 0.2835, 0.5801, 0.7278], ["O", 0.1998, 0.5577, 0.9136], ["Al", 0.0216, 0.8285, 0.8973], ["O", 0.3902, 0.7272, 0.7494], ["O", 0.3352, 0.7046, 0.9627], ["O", 0.5109, 0.5489, 0.6504], ["O", 0.9802, 0.6573, 0.6987], ["O", 0.8023, 0.6779, 0.962], ["Al", 0.5048, 0.8394, 0.9374], ["O", 0.0497, 0.7456, 0.8031], ["O", 0.8218, 0.8714, 0.701], ["Al", 0.176, 0.1186, 0.6778], ["Al", 0.1163, 0.161, 0.7834], ["Al", 0.5372, 0.7858, 0.7746], ["O", 0.6941, 0.1361, 0.9108], ["O", 0.7133, 0.8605, 0.6504], ["Al", 0.3927, 0.2268, 0.7672], ["O", 0.3379, 0.236, 0.7045], ["O", 0.7077, 0.9171, 0.7591], ["O", 0.5366, 0.6359, 0.787], ["Al", 0.4987, 0.2597, 0.8382], ["Al", 0.3611, 0.5464, 0.6693], ["O", 0.0181, 0.0215, 0.9631], ["Al", 0.9981, 0.5046, 0.7238], ["O", 0.162, 0.8365, 0.9636], ["O", 0.5918, 0.1637, 0.8302], ["O", 0.3854, 0.846, 0.9106], ["Al", 0.1653, 0.9955, 0.949], ["Al", 0.3783, 0.8976, 0.75], ["Al", 0.7925, 0.1063, 0.7709], ["O", 0.8376, 0.0345, 0.8676], ["O", 0.8428, 0.1753, 0.6516], ["O", 0.0976, 0.723, 0.9093], ["O", 0.1546, 0.3251, 0.9633], ["Al", 0.272, 0.3365, 0.8443], ["O", 0.6123, 0.8034, 0.9092], ["O", 0.5185, 0.0051, 0.9606], ["O", 0.1769, 0.8284, 0.6505], ["Al", 0.6811, 0.3025, 0.733], ["Al", 0.3819, 0.0825, 0.7082], ["O", 0.4821, 0.9149, 0.7871], ["O", 0.3283, 0.2092, 0.8575], ["Al", 0.1854, 0.3908, 0.907], ["O", 0.8118, 0.66, 0.6516], ["O", 0.1618, 0.6491, 0.8545], ["O", 0.5552, 0.8768, 0.8467], ["O", 0.7301, 0.2157, 0.7589], ["Al", 0.3174, 0.176, 0.8966], ["O", 0.1727, 0.4005, 0.8652], ["Al", 0.9976, 0.1745, 0.9498], ["Al", 0.0498, 0.4591, 0.8504], ["Al", 0.1482, 0.7951, 0.8374], ["Al", 0.8618, 0.9335, 0.7386], ["O", 0.1835, 0.9772, 0.6997], ["O", 0.7169, 0.0492, 0.6959], ["O", 0.7026, 0.348, 0.6521], ["O", 0.1796, 0.612, 0.7023], ["O", 0.4515, 0.4922, 0.8427], ["O", 0.2138, 0.3744, 0.6527], ["Al", 0.1434, 0.671, 0.6685], ["Al", 0.8461, 0.1738, 0.892], ["O", 0.2565, 0.2827, 0.7589], ["Al", 0.4922, 0.4086, 0.7114], ["O", 0.912, 0.9306, 0.8145], ["O", 0.1823, 0.8162, 0.7489], ["O", 0.6423, 0.315, 0.9616], ["O", 0.5363, 0.0145, 0.6535], ["Al", 0.7173, 0.7295, 0.9323], ["O", 0.7098, 0.7224, 0.857], ["O", 0.1105, 0.2245, 0.8205], ["O", 0.877, 0.8295, 0.9119], ["O", 0.4123, 0.9229, 0.7095], ["O", 0.6407, 0.8157, 0.9623], ["O", 0.0513, 0.1572, 0.7003], ["O", 0.346, 0.4697, 0.7092], ["O", 0.5547, 0.3653, 0.7453], ["Al", 0.0654, 0.8205, 0.7187], ["O", 0.0101, 0.0306, 0.652], ["O", 0.0208, 0.5247, 0.9635], ["O", 0.3127, 0.1538, 0.6509], ["O", 0.6378, 0.4113, 0.8555], ["O", 0.0105, 0.2303, 0.9123], ["O", 0.4876, 0.4842, 0.9637], ["O", 0.6599, 0.543, 0.6962], ["Al", 0.1707, 0.2959, 0.7249], ["O", 0.8417, 0.1587, 0.9646], ["Al", 0.5379, 0.9043, 0.6865], ["Al", 0.8573, 0.7663, 0.8322], ["Al", 0.7029, 0.1969, 0.6753], ["Al", 0.1589, 0.6668, 0.9436], ["O", 0.8863, 0.3081, 0.8641], ["Al", 0.8646, 0.0344, 0.6762], ["Al", 0.6798, 0.7099, 0.6768], ["O", 0.3153, 0.1487, 0.964], ["O", 0.8296, 0.3836, 0.7036], ["O", 0.5716, 0.2046, 0.7009], ["O", 0.2036, 0.0598, 0.7874], ["O", 0.9121, 0.5253, 0.7559], ["O", 0.4015, 0.0818, 0.7496], ["Al", 0.6672, 0.8579, 0.8718], ["Al", 0.7835, 0.2688, 0.8298], ["O", 0.4819, 0.2277, 0.9151], ["Al", 0.5916, 0.1683, 0.9359], ["Al", 0.9044, 0.5649, 0.7927], ["O", 0.7677, 0.6027, 0.8082], ["O", 0.9621, 0.1121, 0.76], ["O", 0.3021, 0.6594, 0.6499], ["O", 0.511, 0.7238, 0.6887]]}, "structure_after_r2scan": {"lattice_angstrom": [[9.228, 5.328, 0.0], [-9.228, 5.328, 0.0], [0.0, 0.0, 44.603]], "sites_fractional": [["Si", 0.9983, 0.502, 0.6135], ["Si", 0.1707, 0.8338, 0.6148], ["Si", 0.0044, 0.0044, 0.6146], ["Si", 0.1772, 0.3412, 0.6163], ["Si", 0.3306, 0.6668, 0.6125], ["Si", 0.3315, 0.1641, 0.6157], ["Si", 0.5049, 0.5075, 0.6137], ["Si", 0.6762, 0.8377, 0.614], ["Si", 0.5068, 0.001, 0.6166], ["Si", 0.6722, 0.3346, 0.6151], ["Si", 0.8333, 0.667, 0.6145], ["Si", 0.8397, 0.1698, 0.6148], ["C", 0.166, 0.6671, 0.599], ["C", 0.3391, 0.001, 0.6015], ["C", 0.1695, 0.1707, 0.6007], ["C", 0.3377, 0.504, 0.5994], ["C", 0.5036, 0.834, 0.6018], ["C", 0.5024, 0.335, 0.6028], ["C", 0.6712, 0.6704, 0.5995], ["C", 0.8386, 0.0044, 0.6], ["C", 0.6704, 0.1677, 0.6012], ["C", 0.8331, 0.5014, 0.5998], ["C", 0.0026, 0.8353, 0.6016], ["C", 0.0057, 0.3371, 0.6017], ["Si", 0.1662, 0.6665, 0.5574], ["Si", 0.3347, 0.0, 0.5587], ["Si", 0.1669, 0.1676, 0.5584], ["Si", 0.3337, 0.5002, 0.5577], ["Si", 0.5006, 0.8336, 0.5584], ["Si", 0.5003, 0.3333, 0.5589], ["Si", 0.6675, 0.6673, 0.5577], ["Si", 0.8345, 0.0009, 0.5579], ["Si", 0.6669, 0.1666, 0.5585], ["Si", 0.833, 0.5002, 0.5578], ["Si", 0.0003, 0.8336, 0.5585], ["Si", 0.0013, 0.3338, 0.5586], ["C", 0.1667, 0.5, 0.544], ["C", 0.3333, 0.8333, 0.544], ["C", 0.1667, 1.0, 0.544], ["C", 0.3333, 0.3333, 0.544], ["C", 0.5, 0.6667, 0.544], ["C", 0.5, 0.1667, 0.544], ["C", 0.6667, 0.5, 0.544], ["C", 0.8333, 0.8333, 0.544], ["C", 0.6667, 1.0, 0.544], ["C", 0.8333, 0.3333, 0.544], ["C", 0.0, 0.6667, 0.544], ["C", 0.0, 0.1667, 0.544], ["Si", 0.1667, 0.5, 0.5015], ["Si", 0.3333, 0.8333, 0.5015], ["Si", 0.1667, 1.0, 0.5015], ["Si", 0.3333, 0.3333, 0.5015], ["Si", 0.5, 0.6667, 0.5015], ["Si", 0.5, 0.1667, 0.5015], ["Si", 0.6667, 0.5, 0.5015], ["Si", 0.8333, 0.8333, 0.5015], ["Si", 0.6667, 1.0, 0.5015], ["Si", 0.8333, 0.3333, 0.5015], ["Si", 0.0, 0.6667, 0.5015], ["Si", 0.0, 0.1667, 0.5015], ["C", 0.1667, 0.6667, 0.4874], ["C", 0.3333, 0.0, 0.4874], ["C", 0.1667, 0.1667, 0.4874], ["C", 0.3333, 0.5, 0.4874], ["C", 0.5, 0.8333, 0.4874], ["C", 0.5, 0.3333, 0.4874], ["C", 0.6667, 0.6667, 0.4874], ["C", 0.8333, 0.0, 0.4874], ["C", 0.6667, 0.1667, 0.4874], ["C", 0.8333, 0.5, 0.4874], ["C", 0.0, 0.8333, 0.4874], ["C", 0.0, 0.3333, 0.4874], ["Si", 0.1667, 0.6667, 0.445], ["Si", 0.3333, 0.0, 0.445], ["Si", 0.1667, 0.1667, 0.445], ["Si", 0.3333, 0.5, 0.445], ["Si", 0.5, 0.8333, 0.445], ["Si", 0.5, 0.3333, 0.445], ["Si", 0.6667, 0.6667, 0.445], ["Si", 0.8333, 0.0, 0.445], ["Si", 0.6667, 0.1667, 0.445], ["Si", 0.8333, 0.5, 0.445], ["Si", 0.0, 0.8333, 0.445], ["Si", 0.0, 0.3333, 0.445], ["C", 1.0, 0.5, 0.4311], ["C", 0.1667, 0.8333, 0.4311], ["C", 0.0, 0.0, 0.4311], ["C", 0.1667, 0.3333, 0.4311], ["C", 0.3333, 0.6667, 0.4311], ["C", 0.3333, 0.1667, 0.4311], ["C", 0.5, 0.5, 0.4311], ["C", 0.6667, 0.8333, 0.4311], ["C", 0.5, 1.0, 0.4311], ["C", 0.6667, 0.3333, 0.4311], ["C", 0.8333, 0.6667, 0.4311], ["C", 0.8333, 0.1667, 0.4311], ["Si", 1.0, 0.5, 0.3886], ["Si", 0.1667, 0.8333, 0.3886], ["Si", 0.0, 0.0, 0.3886], ["Si", 0.1667, 0.3333, 0.3886], ["Si", 0.3333, 0.6667, 0.3886], ["Si", 0.3333, 0.1667, 0.3886], ["Si", 0.5, 0.5, 0.3886], ["Si", 0.6667, 0.8333, 0.3886], ["Si", 0.5, 1.0, 0.3886], ["Si", 0.6667, 0.3333, 0.3886], ["Si", 0.8333, 0.6667, 0.3886], ["Si", 0.8333, 0.1667, 0.3886], ["C", 0.1667, 0.6667, 0.3745], ["C", 0.3333, 0.0, 0.3745], ["C", 0.1667, 0.1667, 0.3745], ["C", 0.3333, 0.5, 0.3745], ["C", 0.5, 0.8333, 0.3745], ["C", 0.5, 0.3333, 0.3745], ["C", 0.6667, 0.6667, 0.3745], ["C", 0.8333, 0.0, 0.3745], ["C", 0.6667, 0.1667, 0.3745], ["C", 0.8333, 0.5, 0.3745], ["C", 0.0, 0.8333, 0.3745], ["C", 0.0, 0.3333, 0.3745], ["H", 0.1667, 0.6667, 0.3505], ["H", 0.3333, 0.0, 0.3505], ["H", 0.1667, 0.1667, 0.3505], ["H", 0.3333, 0.5, 0.3505], ["H", 0.5, 0.8333, 0.3505], ["H", 0.5, 0.3333, 0.3505], ["H", 0.6667, 0.6667, 0.3505], ["H", 0.8333, 0.0, 0.3505], ["H", 0.6667, 0.1667, 0.3505], ["H", 0.8333, 0.5, 0.3505], ["H", 0.0, 0.8333, 0.3505], ["H", 0.0, 0.3333, 0.3505], ["Si", 0.9984, 0.4993, 0.999], ["Si", 0.1628, 0.8278, 0.0013], ["Si", 0.9968, 0.9972, 0.0019], ["Si", 0.1631, 0.3319, 0.9997], ["Si", 0.3312, 0.6675, 0.0001], ["Si", 0.3279, 0.1619, 0.0006], ["Si", 0.494, 0.493, 0.9994], ["Si", 0.6591, 0.8243, 0.9994], ["Si", 0.4994, 0.9957, 0.9989], ["Si", 0.6589, 0.3273, 0.9979], ["Si", 0.8217, 0.6613, 0.9977], ["Si", 0.8301, 0.1635, 0.0009], ["C", 0.1644, 0.6644, 0.0146], ["C", 0.332, 0.9961, 0.0135], ["C", 0.1636, 0.1651, 0.0148], ["C", 0.3299, 0.499, 0.0129], ["C", 0.498, 0.8317, 0.014], ["C", 0.4955, 0.3281, 0.0138], ["C", 0.6595, 0.6609, 0.0142], ["C", 0.8282, 0.9938, 0.0138], ["C", 0.663, 0.164, 0.0131], ["C", 0.8277, 0.496, 0.0117], ["C", 0.9949, 0.8285, 0.0133], ["C", 0.9969, 0.3321, 0.0142], ["Si", 0.1664, 0.6662, 0.0566], ["Si", 0.3337, 0.9993, 0.0563], ["Si", 0.1663, 0.1668, 0.0568], ["Si", 0.3327, 0.5, 0.056], ["Si", 0.4998, 0.8331, 0.0563], ["Si", 0.4996, 0.3325, 0.0562], ["Si", 0.6652, 0.6654, 0.0561], ["Si", 0.8322, 0.9983, 0.0564], ["Si", 0.6659, 0.1665, 0.056], ["Si", 0.8317, 0.4989, 0.0553], ["Si", 0.9986, 0.832, 0.0562], ["Si", 0.9996, 0.3335, 0.0563], ["C", 0.1667, 0.5, 0.0704], ["C", 0.3333, 0.8333, 0.0704], ["C", 0.1667, 1.0, 0.0704], ["C", 0.3333, 0.3333, 0.0704], ["C", 0.5, 0.6667, 0.0704], ["C", 0.5, 0.1667, 0.0704], ["C", 0.6667, 0.5, 0.0704], ["C", 0.8333, 0.8333, 0.0704], ["C", 0.6667, 1.0, 0.0704], ["C", 0.8333, 0.3333, 0.0704], ["C", 0.0, 0.6667, 0.0704], ["C", 0.0, 0.1667, 0.0704], ["Si", 0.1667, 0.5, 0.1129], ["Si", 0.3333, 0.8333, 0.1129], ["Si", 0.1667, 1.0, 0.1129], ["Si", 0.3333, 0.3333, 0.1129], ["Si", 0.5, 0.6667, 0.1129], ["Si", 0.5, 0.1667, 0.1129], ["Si", 0.6667, 0.5, 0.1129], ["Si", 0.8333, 0.8333, 0.1129], ["Si", 0.6667, 1.0, 0.1129], ["Si", 0.8333, 0.3333, 0.1129], ["Si", 0.0, 0.6667, 0.1129], ["Si", 0.0, 0.1667, 0.1129], ["C", 0.1667, 0.6667, 0.127], ["C", 0.3333, 0.0, 0.127], ["C", 0.1667, 0.1667, 0.127], ["C", 0.3333, 0.5, 0.127], ["C", 0.5, 0.8333, 0.127], ["C", 0.5, 0.3333, 0.127], ["C", 0.6667, 0.6667, 0.127], ["C", 0.8333, 0.0, 0.127], ["C", 0.6667, 0.1667, 0.127], ["C", 0.8333, 0.5, 0.127], ["C", 0.0, 0.8333, 0.127], ["C", 0.0, 0.3333, 0.127], ["Si", 0.1667, 0.6667, 0.1694], ["Si", 0.3333, 0.0, 0.1694], ["Si", 0.1667, 0.1667, 0.1694], ["Si", 0.3333, 0.5, 0.1694], ["Si", 0.5, 0.8333, 0.1694], ["Si", 0.5, 0.3333, 0.1694], ["Si", 0.6667, 0.6667, 0.1694], ["Si", 0.8333, 0.0, 0.1694], ["Si", 0.6667, 0.1667, 0.1694], ["Si", 0.8333, 0.5, 0.1694], ["Si", 0.0, 0.8333, 0.1694], ["Si", 0.0, 0.3333, 0.1694], ["C", 1.0, 0.5, 0.1833], ["C", 0.1667, 0.8333, 0.1833], ["C", 0.0, 0.0, 0.1833], ["C", 0.1667, 0.3333, 0.1833], ["C", 0.3333, 0.6667, 0.1833], ["C", 0.3333, 0.1667, 0.1833], ["C", 0.5, 0.5, 0.1833], ["C", 0.6667, 0.8333, 0.1833], ["C", 0.5, 1.0, 0.1833], ["C", 0.6667, 0.3333, 0.1833], ["C", 0.8333, 0.6667, 0.1833], ["C", 0.8333, 0.1667, 0.1833], ["Si", 1.0, 0.5, 0.2258], ["Si", 0.1667, 0.8333, 0.2258], ["Si", 0.0, 0.0, 0.2258], ["Si", 0.1667, 0.3333, 0.2258], ["Si", 0.3333, 0.6667, 0.2258], ["Si", 0.3333, 0.1667, 0.2258], ["Si", 0.5, 0.5, 0.2258], ["Si", 0.6667, 0.8333, 0.2258], ["Si", 0.5, 1.0, 0.2258], ["Si", 0.6667, 0.3333, 0.2258], ["Si", 0.8333, 0.6667, 0.2258], ["Si", 0.8333, 0.1667, 0.2258], ["C", 0.1667, 0.6667, 0.2399], ["C", 0.3333, 0.0, 0.2399], ["C", 0.1667, 0.1667, 0.2399], ["C", 0.3333, 0.5, 0.2399], ["C", 0.5, 0.8333, 0.2399], ["C", 0.5, 0.3333, 0.2399], ["C", 0.6667, 0.6667, 0.2399], ["C", 0.8333, 0.0, 0.2399], ["C", 0.6667, 0.1667, 0.2399], ["C", 0.8333, 0.5, 0.2399], ["C", 0.0, 0.8333, 0.2399], ["C", 0.0, 0.3333, 0.2399], ["H", 0.1667, 0.6667, 0.2639], ["H", 0.3333, 0.0, 0.2639], ["H", 0.1667, 0.1667, 0.2639], ["H", 0.3333, 0.5, 0.2639], ["H", 0.5, 0.8333, 0.2639], ["H", 0.5, 0.3333, 0.2639], ["H", 0.6667, 0.6667, 0.2639], ["H", 0.8333, 0.0, 0.2639], ["H", 0.6667, 0.1667, 0.2639], ["H", 0.8333, 0.5, 0.2639], ["H", 0.0, 0.8333, 0.2639], ["H", 0.0, 0.3333, 0.2639], ["O", 0.3104, 0.3089, 0.9103], ["Al", 0.2352, 0.6835, 0.8899], ["Al", 0.814, 0.5067, 0.6755], ["Al", 0.5507, 0.4878, 0.8087], ["Al", 0.5885, 0.5014, 0.8721], ["O", 0.1621, 0.9875, 0.9094], ["O", 0.8065, 0.1035, 0.8106], ["O", 0.9566, 0.822, 0.7485], ["O", 0.1095, 0.3971, 0.737], ["O", 0.988, 0.5168, 0.6503], ["O", 0.3007, 0.8906, 0.8385], ["O", 0.9911, 0.765, 0.8573], ["O", 0.911, 0.4071, 0.8174], ["Al", 0.4953, 0.3628, 0.9356], ["Al", 0.9066, 0.0401, 0.8314], ["O", 0.46, 0.2896, 0.8029], ["Al", 0.0897, 0.846, 0.7759], ["O", 0.607, 0.5151, 0.9114], ["Al", 0.4708, 0.9255, 0.8269], ["Al", 0.2801, 0.5568, 0.7271], ["O", 0.1935, 0.532, 0.9132], ["Al", 0.013, 0.8036, 0.8971], ["O", 0.3806, 0.7017, 0.7494], ["O", 0.3327, 0.6916, 0.963], ["O", 0.5105, 0.5403, 0.6503], ["O", 0.9767, 0.6347, 0.6992], ["O", 0.7979, 0.6635, 0.9623], ["Al", 0.4989, 0.8178, 0.9375], ["O", 0.033, 0.7024, 0.8023], ["O", 0.816, 0.8508, 0.7008], ["Al", 0.1684, 0.0927, 0.6779], ["Al", 0.105, 0.1278, 0.783], ["Al", 0.5231, 0.7538, 0.7753], ["O", 0.6849, 0.1032, 0.9114], ["O", 0.7086, 0.8483, 0.6506], ["Al", 0.3888, 0.2041, 0.767], ["O", 0.3319, 0.2152, 0.7061], ["O", 0.6934, 0.8821, 0.7592], ["O", 0.5184, 0.6019, 0.788], ["Al", 0.4865, 0.2255, 0.8385], ["Al", 0.359, 0.5346, 0.6692], ["O", 0.0126, 0.0119, 0.9633], ["Al", 0.9951, 0.4776, 0.7225], ["O", 0.1607, 0.8295, 0.9633], ["O", 0.5751, 0.1251, 0.8307], ["O", 0.3717, 0.815, 0.9114], ["Al", 0.1599, 0.9859, 0.9491], ["Al", 0.3698, 0.8722, 0.7504], ["Al", 0.7792, 0.0719, 0.7708], ["O", 0.8247, 0.9983, 0.8678], ["O", 0.8399, 0.1634, 0.6519], ["O", 0.0929, 0.7013, 0.9085], ["O", 0.1481, 0.3143, 0.9631], ["Al", 0.2571, 0.2993, 0.8446], ["O", 0.5977, 0.7679, 0.9096], ["O", 0.5124, 0.9918, 0.961], ["O", 0.1732, 0.8157, 0.6507], ["Al", 0.6918, 0.2948, 0.7349], ["Al", 0.3809, 0.0638, 0.7094], ["O", 0.4684, 0.883, 0.7879], ["O", 0.3155, 0.1733, 0.8575], ["Al", 0.1796, 0.3652, 0.907], ["O", 0.809, 0.6485, 0.6516], ["O", 0.142, 0.6081, 0.8544], ["O", 0.542, 0.8398, 0.8473], ["O", 0.7185, 0.1833, 0.7592], ["Al", 0.3113, 0.1515, 0.8969], ["O", 0.1589, 0.3657, 0.8649], ["Al", 0.9904, 0.1636, 0.9502], ["Al", 0.0329, 0.4194, 0.8499], ["Al", 0.1279, 0.7528, 0.8372], ["Al", 0.8483, 0.8994, 0.7392], ["O", 0.1799, 0.9558, 0.7004], ["O", 0.7134, 0.0329, 0.6961], ["O", 0.6995, 0.3363, 0.6521], ["O", 0.1768, 0.5889, 0.7012], ["O", 0.4377, 0.4534, 0.8435], ["O", 0.2123, 0.3683, 0.6523], ["Al", 0.1442, 0.6581, 0.6681], ["Al", 0.8356, 0.1396, 0.8918], ["O", 0.2475, 0.2537, 0.7596], ["Al", 0.4943, 0.385, 0.7111], ["O", 0.8934, 0.8889, 0.8148], ["O", 0.1724, 0.7867, 0.7491], ["O", 0.6283, 0.3027, 0.9606], ["O", 0.534, 0.0045, 0.6538], ["Al", 0.7078, 0.7015, 0.9321], ["O", 0.6923, 0.6823, 0.8574], ["O", 0.0961, 0.1862, 0.8207], ["O", 0.8654, 0.8016, 0.9109], ["O", 0.4097, 0.9045, 0.7099], ["O", 0.6377, 0.8063, 0.9624], ["O", 0.0502, 0.1383, 0.7], ["O", 0.3471, 0.4504, 0.709], ["O", 0.552, 0.3456, 0.7461], ["Al", 0.0605, 0.7978, 0.719], ["O", 0.0049, 0.0144, 0.6519], ["O", 0.0216, 0.5201, 0.9633], ["O", 0.3079, 0.1441, 0.6513], ["O", 0.6254, 0.3739, 0.8564], ["O", 0.0017, 0.2051, 0.9121], ["O", 0.4848, 0.4735, 0.9633], ["O", 0.6583, 0.5232, 0.6957], ["Al", 0.1779, 0.2748, 0.7239], ["O", 0.8375, 0.1556, 0.9647], ["Al", 0.5355, 0.889, 0.6863], ["Al", 0.8392, 0.7262, 0.8326], ["Al", 0.7025, 0.1856, 0.6764], ["Al", 0.1631, 0.657, 0.9428], ["O", 0.8705, 0.2696, 0.8633], ["Al", 0.8597, 0.0174, 0.6764], ["Al", 0.6749, 0.6915, 0.676], ["O", 0.3104, 0.143, 0.9637], ["O", 0.8296, 0.359, 0.7019], ["O", 0.5704, 0.1937, 0.7024], ["O", 0.1859, 0.0224, 0.7877], ["O", 0.882, 0.4769, 0.7542], ["O", 0.3916, 0.0558, 0.7504], ["Al", 0.6546, 0.8208, 0.8722], ["Al", 0.767, 0.2282, 0.8292], ["O", 0.4751, 0.1989, 0.915], ["Al", 0.5884, 0.1479, 0.9358], ["Al", 0.8846, 0.5236, 0.7919], ["O", 0.7515, 0.5645, 0.8082], ["O", 0.9479, 0.0757, 0.7603], ["O", 0.3025, 0.6513, 0.6497], ["O", 0.5068, 0.7077, 0.689]]}, "definitions": "The barrier for holes is the channel's valence edge less the insulator's, and that for electrons is the insulator's conduction edge less the channel's. By our own rule, the glass's valence edge passes over one filled level for every 20 anions, which in oxides usually puts it 0.2 to 0.7 eV under the highest, and with nitrogen can put it further. Its conduction edge passes over up to as many empty levels that are spread over fewer than ten atoms.", "notes_on_the_results": {"known_limit": "Against 12 measured cases on GaN and SiC, ten of this method's conduction edges were within about 0.8 eV, as often high as low. MgO's was about 3 eV too low, and that of an oxide of Al and Ti 1.5 eV too high. So a change in the barrier for electrons between insulators was no better than predicting none. ", "why_null": "The main method's barriers for electrons are left null, as their mean misses the measurements on this pair by over 1 eV. The main method's barriers for holes are left null, as their mean misses the measurements on this pair by over 1 eV."}, "run_times": ["r²SCAN and HSE06 on the channel's crystal (8 atoms): 8 s on 16 vCPUs (Intel Xeon).", "melt, quench and vibrations of the glass with PET-MAD, 6 runs (125 atoms): 1,840 to 2,189 s each on 4 vCPUs (Intel Xeon).", "r²SCAN relaxation of the glass in the DFT code, 6 runs (125 atoms): 111 to 282 s each on 16 vCPUs (AMD EPYC, Intel Xeon).", "levels of the glass in the DFT code, once with HSE06 and twice with dielectric-dependent PBE0, 6 runs (125 atoms): 141 to 354 s each on 16 vCPUs (AMD EPYC, Intel Xeon).", "melt and quench of the insulator on the channel with PET-MAD, 10 runs (295 atoms): 689 to 2,245 s each on 16 vCPUs (AMD EPYC, Intel Xeon).", "r²SCAN relaxation of the stack in the DFT code, 10 runs (391 atoms): 114 to 280 s each on 16 vCPUs (AMD EPYC, Intel Xeon)."]}